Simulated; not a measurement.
{"formula": "MgCoZn", "space_group": "Imma", "property": "relaxed structure and formation energy", "method": {"name": "r²SCAN", "program": "dft", "known_error": "On magnetic metals in our tests, it missed measured formation enthalpies by 0.08 eV per atom and volumes by 2% on average. Its competing phases and elements may have used one too. Put on one zero, their energies agreed within 0.13 meV per atom in nine of ten, but about one magnetic run in fifty ended in another state."}, "notes": ["A learned potential took the relaxation's first steps, and DFT finished it. No distortion of lower symmetry was looked for, except any that an order of spins or orbitals brings, so the crystal may be unstable against one.", "The hull is built from a list of measured and predicted phases of these elements, in the same method. Most of those were relaxed by a learned potential and then loosely by DFT, which in a few left the potential's cell as it was.", "In our tests the cohesive energies of 22 transition metals missed by 0.4 eV per atom on average, and a compound carries its elements' errors in proportion.", "The states at the Fermi level are averaged over about 0.1 eV.", "The formation energy is relative to hcp Mg, ferromagnetic fcc Co (lower in r²SCAN than its usual form) and hcp Zn.", "Our list of phases has no other structure of this formula, so none was compared.", "The relaxed crystal is itself among the listed phases, one from the Materials Project.", "r²SCAN puts the magnetic metals Cr, Fe and Co too low in energy beside many of their compounds, so one that has been made can seem unstable, most of all where that element is among its competing phases. In our tests, the formation energies of CoSb, Co₂P, Zr₂Co, HfCo₂, FeGe, FeSi and Cr₃Si lay about 0.1 to 0.2 eV per atom above measured ones, but those of Pt's alloys with Cr or Fe (CrPt₃, FePt, FePt₃ and Fe₃Pt) lay about as far below.", "r²SCAN can give a metal moments that are too large, or that the real one lacks, and can choose the wrong order."], "caution": "Some of these results are doubtful; see the notes after them.", "structure": {"cell": {"a": 4.919, "b": 5.04, "c": 6.987}, "sites": [["Mg", "4e", 0, 0.25, 0.6165], ["Co", "4c", 0.25, 0.25, 0.25], ["Zn", "4a", 0, 0, 0]], "relaxed_in": "r²SCAN", "before_relaxation": {"source": "a calculated one from the Materials Project", "space_group": "Imma", "cell": {"a": 4.87, "b": 5.012, "c": 7.055}, "sites": [["Mg", "4e", 0, 0.25, 0.6172], ["Co", "4c", 0.25, 0.25, 0.25], ["Zn", "4a", 0, 0, 0]]}}, "values": {"formation_energy_eV_per_atom": -0.087, "energy_above_hull_meV_per_atom": 0, "cohesive_energy_eV_per_atom": 2.72, "band_gap_eV": 0.0, "states_at_fermi_level_per_eV_per_atom": 0.36, "unenhanced_sommerfeld_coefficient_mJ_per_K2_per_mol_of_atoms": 0.86, "density_g_per_cm3": 5.7, "volume_Å3_per_atom": 14.43, "magnetic_order": "antiferromagnetic", "kind_of_order_is_decided_in_this_method": true, "net_moment_μB_per_formula_unit": 0.0, "dimensions_of_bonding": 3, "is_polar": false, "nearest_neighbours_Å": {"Co–Co": 2.46, "Co–Zn": 2.48, "Mg–Co": 2.84}, "neighbours": {"Mg": "6 Co (2 at 2.84 and 4 at 2.96 Å), 6 Zn (4 at 2.88 and 2 at 2.96 Å) and 4 Mg (2 at 3.00 and 2 at 3.09 Å)", "Co": "2 Co at 2.46 Å, 4 Zn at 2.48 Å and 6 Mg (2 at 2.84 and 4 at 2.96 Å) [icosahedron]", "Zn": "4 Co at 2.48 Å, 2 Zn at 2.52 Å and 6 Mg (4 at 2.88 and 2 at 2.96 Å) [icosahedron]"}, "lowest_mixture_of_other_formulas": [{"formula": "Mg2CoZn3", "space_group": "R-3m", "share_of_atoms": 0.667, "formation_energy_eV_per_atom": -0.128, "structure_is_from": "Alexandria"}, {"formula": "Co", "share_of_atoms": 0.222}, {"formula": "Mg", "share_of_atoms": 0.111}], "energy_above_that_mixture_meV_per_atom": -2}, "notes_on_the_results": {"notes": ["In its magnetic order, a distortion shifts atoms by up to 0.02 Å, which is averaged out in the structure that is given."]}, "run_times": {"relaxation_and_ground_state": ["r²SCAN single point, 12 runs: from 5 s (6 atoms, 5×5×5 k-mesh, spin-polarised) to 71 s (12 atoms, 256 k-points, spin-polarised, light settings) on 4 vCPUs, summing to 6.3 min.", "r²SCAN single point, 5 runs (spin-polarised): from 6 s (12 atoms, 256 k-points, light settings) to 72 s (24 atoms, 256 k-points) on 16 vCPUs, summing to 2.1 min.", "r²SCAN relaxation (6 atoms, 432 k-points, spin-polarised, 5 steps): 40 s on 4 vCPUs (Intel Xeon Platinum 8259CL).", "r²SCAN relaxation, 2 runs (spin-polarised): 15 s (6 atoms, 1,024 k-points, 4 steps) and 72 s (24 atoms, 120 k-points, 6 steps) on 16 vCPUs.", "r²SCAN relaxation (12 atoms, 216 k-points, spin-polarised, 6 steps): 4 s on one H100 GPU.", "r²SCAN single point (6 atoms, 8×8×8 k-mesh, spin-polarised, light settings): 59 s on 4 vCPUs (Intel Xeon 6975P-C).", "r²SCAN relaxation (6 atoms, 432 k-points, spin-polarised, 7 steps): 5.2 min on 4 vCPUs (Intel Xeon 6975P-C).", "r²SCAN single point with band energies (24 atoms, 256 k-points, bands at 144 k-points, spin-polarised): 47 s on 16 vCPUs (AMD EPYC).", "Together these used 2.0 vCPU-hours and 4 s of an H100."]}}